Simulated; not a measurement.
{"property": "XPS core-level shifts at a defect", "host": "anatase TiO₂", "formula": "TiO2", "space_group": "I4_1/amd", "defect": "Bi on a site of Ti", "symbol": "Bi_Ti(-1)", "charge": -1, "series": ["Core-level shifts of Bi in anatase TiO₂", "Core-level shifts of the host's atoms around a guest on a site of Ti in anatase TiO₂"], "method": "Every value is calculated by DFT, and not measured, in the plane-wave PAW program VASP 6.6.1. The cell has 162 sites, on a lattice from r²SCAN in our DFT code, with one mean-value k-point, a cutoff of 410 eV and the PAW files Bi_d, O and Ti_sv. The start is the lowest state of this charge in an earlier search of many sites, shapes and spins, in r²SCAN and HSE06. Its relaxation is in the meta-GGA r²SCAN, as a closed shell. That state's bonds, charges and core levels are used to choose at most three atoms, within 5.5 Å of the defect. On that structure, r²SCAN, the screened hybrid HSE06 and the GGA PBEsol give each one's binding energy as the difference of two total energies (ΔSCF), without and with a whole core hole. Its electron leaves the cell, the valence electrons relax, and the atoms and the other core electrons are held. The hole has no spin, and there is no spin–orbit coupling. Such an energy holds a constant of the PAW file, so only its shift is given, from a reference in the same supercell. Our own code aligns each cell with the perfect one by its far atoms' core levels, and takes out the potential of a charged defect's images, as Kumagai and Oba's point charges (Phys. Rev. B 89, 195205) in the crystal's calculated static permittivity. Bader charges are from critic2, with the smooth valence density summed in the whole density's basins, so they can differ from all-electron ones. The warm-ups start from neutral atoms' density, which in a charged cell draws a harmless warning from VASP's mixer (BRMIX).", "definitions": "A positive shift is to a higher binding energy. It's that between two peaks of one sample, with one Fermi level, in the limit of few defects. A defect that moves the Fermi level also moves all the peaks together, which isn't counted. A charged defect's own potential is counted, with no screening by free carriers or by a nearby defect of the other sign. The initial-state part is from the Kohn–Sham core level in the ground state, and the screening part is the rest, which is negative where the electrons screen the hole better than at the reference. The final state is the one that an SCF with a closed shell reached, and there are no satellites, widths or intensities. Few atoms lie beside a dilute defect, so a shift doesn't show that its peak could be seen. A small v is a vacancy.", "lab_check": "This method missed its lab check, whose mark was a mean miss of 25%. On 36 shifts of a host's atom with one or two known bonds changed, r²SCAN's mean miss was 0.63 eV, or 56% of the measured shifts' mean size (59% in HSE06 and 52% in PBEsol). Of the 34 that were measured at 0.3 eV or more, it gave 33 the right sign and 1 almost no shift, but it gave the smaller shift of Si–H in silicon the wrong sign. All are lines of O, C, Si, Ge or As, so no metal's line was checked, and none was measured at a lone defect in a bulk crystal. They are of the same bond at a surface, at an interface or in a film, where its strain, screening and charge differ. Our shift was too large in 13 of the 14 where our defect was charged (mostly O–H), and too small in 15 of the 22 where it was neutral. On 6 shifts between two forms of a guest, mostly in heavily doped or implanted samples, r²SCAN's mean miss was 2.55 eV (89%), with every sign right. Most of that miss is from two shifts in SiO₂ between forms of opposite charge, which it made about 2.5 times too large.", "known_error": "In our tests in r²SCAN, a cell about twice as large moved 35 shifts at 16 charged defects by a mean 0.02 eV (1.5% of their mean size) and at most 0.08, and 12 shifts at 6 neutral ones by a mean 0.04 eV (6%) and at most 0.15, at a deep defect in silicon. A cutoff of 600 eV with harder PAW files for the light elements moved 20 shifts by a mean 0.01 eV (0.7%). Like atoms' core levels in the perfect cells differ by up to 0.04 eV, and mostly by under 0.01, so a shift of under 0.1 eV means little. Searching 47 defects again, with three times the random moves, found a state that was over 0.1 eV lower at 5 of their 154 stable charges (3%), all in oxides.", "notes": ["Bi's PAW file holds its 5s and 5p shells frozen. It wasn't tested, but in our tests on gas molecules such files made W's and Pt's 4f shifts 31 and 4% larger than all-electron ΔSCF's in PySCF."], "lines": [{"line": "Bi 4f", "atom": "Bi1", "which": "the defect's own Bi", "neighbours_in_r²SCAN": "6 O at 2.17 to 2.30 Å", "Bader_charge_in_r²SCAN_e": 2.1, "against": "the line of Bi_Ti(+1) in the same crystal", "shift_eV": {"r²SCAN": -1.1, "HSE06": -1.26, "PBEsol": -0.96}, "agreement_between_methods": "The three methods agree on the sign. They span 0.30 eV, or 27% of their mean size.", "parts_in_r²SCAN_eV": {"initial_state": -1.15, "screening": 0.05}, "alignment_and_images_included_in_r²SCAN_eV": -0.1, "reference_sites_in_r²SCAN": [{"neighbours": "6 O at 2.05 to 2.08 Å", "Bader_charge_e": 2.67}]}, {"line": "O 1s", "atom": "O6", "which": "the O whose bonds the defect changes most, or one of several such, which is on or near a site of its own, 2.3 Å from the nearest part of the defect", "neighbours_in_r²SCAN": "2 Ti at 1.91 to 1.95 Å and 1 Bi at 2.30 Å", "Bader_charge_in_r²SCAN_e": -1.17, "against": "the line of O in the perfect crystal", "shift_eV": {"r²SCAN": -0.43, "HSE06": -0.5, "PBEsol": -0.37}, "agreement_between_methods": "The three methods agree on the sign. They span 0.13 eV, or 30% of their mean size.", "parts_in_r²SCAN_eV": {"initial_state": -0.28, "screening": -0.15}, "alignment_and_images_included_in_r²SCAN_eV": 0.05, "reference_sites_in_r²SCAN": [{"neighbours": "3 Ti at 1.93 to 1.99 Å", "Bader_charge_e": -1.16}]}, {"line": "Ti 2p", "atom": "Ti8", "which": "of the Ti at and around the defect, the one with the largest initial-state shift, which is on or near a site of its own, 3.2 Å from the nearest part of the defect", "neighbours_in_r²SCAN": "6 O at 1.91 to 2.01 Å", "Bader_charge_in_r²SCAN_e": 2.31, "against": "the line of Ti in the perfect crystal", "shift_eV": {"r²SCAN": -0.57, "HSE06": -0.64, "PBEsol": -0.49}, "agreement_between_methods": "The three methods agree on the sign. They span 0.15 eV, or 26% of their mean size.", "parts_in_r²SCAN_eV": {"initial_state": -0.33, "screening": -0.24}, "alignment_and_images_included_in_r²SCAN_eV": 0.05, "reference_sites_in_r²SCAN": [{"neighbours": "6 O at 1.93 to 1.99 Å", "Bader_charge_e": 2.33}]}], "structure_in_r²SCAN": {"shape": "One Bi lies on a 6-fold site of Ti, with 6 O at 2.17 to 2.30 Å.", "largest_force_eV_per_Å": 0.02, "triplet_above_the_closed_shell_at_this_structure_and_k_point_eV": 1.66, "nearest_and_most_shifted_atoms": {"columns": "atom, x, y and z (Å from the defect's middle), Bader charge (e), and initial-state shift (eV; Bi 4f, O 1s and Ti 2p) from its own site in the perfect crystal, or for one of the defect's own atoms from its reference", "rows": ["Bi1 0.000 0.000 0.000 +2.10 -1.15", "O2 0.017 -2.081 -0.599 -1.16 -0.15", "O3 2.081 -0.019 0.599 -1.16 -0.15", "O4 -2.084 -0.024 0.599 -1.16 -0.14", "O5 0.021 2.085 -0.598 -1.16 -0.14", "O6 0.010 -0.006 -2.304 -1.17 -0.28", "O7 0.006 -0.012 2.304 -1.17 -0.28", "Ti8 0.006 -1.908 -2.513 +2.31 -0.33", "Ti9 1.912 -0.008 2.513 +2.31 -0.32", "Ti10 -1.927 -0.014 2.510 +2.31 -0.30", "Ti11 0.013 1.932 -2.510 +2.31 -0.30", "Ti12 0.012 -3.853 -0.050 +2.31 -0.27", "Ti13 3.854 -0.013 0.050 +2.31 -0.27", "Ti14 -3.854 -0.012 0.048 +2.31 -0.27", "Ti15 0.010 3.855 -0.048 +2.31 -0.27", "O16 -1.914 1.885 2.827 -1.17 -0.05", "O17 -0.001 -3.871 -2.101 -1.15 -0.30", "O18 3.871 0.001 2.102 -1.16 -0.30"]}, "references": {"Bi_Ti(+1)": "One Bi lies on a 6-fold site of Ti, with 6 O at 2.05 to 2.08 Å."}, "primitive_cell_Å": ["-3.7775 0.0000 0.0000", "0.0000 -3.7775 0.0000", "1.8888 1.8888 4.7904"], "supercell_matrix": [[2, -1, 2], [1, -2, -2], [4, 1, 1]], "nearest_image_Å": 12.8}, "run_times": ["r²SCAN relaxation in VASP, with core levels and a triplet's single point, 2 runs (162 atoms): 1,469 to 1,653 s each on 16 vCPUs (AMD EPYC).", "r²SCAN relaxation of the perfect cell in VASP, with core levels and Bader charges (162 atoms): 393 s on 16 vCPUs (AMD EPYC).", "r²SCAN single point in VASP, and its Bader charges in critic2, 3 runs (162 atoms): 309 to 754 s each on 16 vCPUs (AMD EPYC).", "r²SCAN single points without a core hole and with each, in VASP, from a semilocal warm-up, 4 runs (162 atoms): 614 to 1,686 s each on 16 vCPUs (AMD EPYC, Intel Xeon).", "HSE06 single point without a core hole, in VASP, from a semilocal warm-up, 3 runs (162 atoms): 1,443 to 3,061 s each on 16 vCPUs (AMD EPYC, Intel Xeon).", "HSE06 single point with a core hole, in VASP, from a semilocal warm-up, 6 runs (162 atoms): 1,610 to 18,129 s each on 16 vCPUs (AMD EPYC, Intel Xeon).", "PBEsol single points without a core hole and with each, in VASP, from a semilocal warm-up, 4 runs (162 atoms): 368 to 717 s each on 16 vCPUs (AMD EPYC, Intel Xeon).", "PBEsol single point without a core hole, in VASP, from a semilocal warm-up (162 atoms): 159 s on 16 vCPUs (AMD EPYC)."]}